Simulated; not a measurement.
{"formula": "ZnIn2S4", "space_group": "Fd-3m", "property": "point defect", "of": {"defect": "Li on Zn's site"}, "method": {"name": "r²SCAN supercell at one k-point, searched from several starting structures in PBEsol, corrected for its size, and set against HSE06's band edges", "program": "VASP 6.6.1, with our DFT code for the band edges and the permittivity, and pydefect 0.10.1 for the correction", "known_error": "Twenty-four acceptors' levels were 0.26 eV from measured ones on average, and mostly too deep; formation energies were 0.5 eV off for Schottky and Frenkel pairs, nearly all in halides, and a like calculation of neutral oxygen vacancies was 0.8 eV off."}, "notes": ["The remaining notes are on the crystal's structure and ground state.", "The gap in r²SCAN is typically 20 to 30% too narrow, by our tests."], "structure": {"origin_choice": 2, "cell": {"a": 10.641}, "sites": [["Zn", "8a", 0.125, 0.125, 0.125], ["In", "16d", 0.5, 0.5, 0.5], ["S", "32e", 0.254, 0.254, 0.254]], "relaxed_in": "r²SCAN", "starting_structure": "a calculated one from the Materials Project"}, "values": {"host_band_gap_eV": 2.36, "stable_charges": [3, -1], "transition_levels": [{"charges": "+3/-1", "above_valence_band_eV": 0.52, "below_conduction_band_eV": 1.84}], "formation_energy_with_fermi_level_at_valence_band_top_eV": {"+3": -0.54, "+2": 0.46, "+1": 1.31, "-1": 1.52}, "formation_energy_with_fermi_level_in_mid_gap_eV": 0.34, "growth_for_these_energies": {"favours_the_defect": "most", "chemical_potentials_from_elements_at_0_K_eV": {"Li": -2.77, "Zn": -1.96}, "in_equilibrium_with": ["elemental S", "solid In₂S₃ from the Materials Project", "solid ZnS from the Materials Project", "solid LiIn₅S₈ from OQMD"]}}, "ground_state": {"method": "r²SCAN", "program": "our DFT code", "energy_above_hull_meV_per_atom": 0, "magnetic_order": "none"}, "notes_on_the_results": {"notes": ["Charges from +3 to −1 were calculated, in a supercell of 56 atoms whose images lie 10.6 Å apart. There, at one mean-value k-point, away from Γ, VASP relaxed 18 defect structures with PBEsol, and then, with r²SCAN, the best at each charge that the defect held. A relaxation stops, often at its first step in the second functional, once it is predicted to gain under 4 meV more in the first or 8 meV in the second, and that gain is counted. One that runs out of steps may have up to 50 meV left. The size correction (after Kumagai and Oba) uses a static permittivity of 13.0.", "Aligned by the mean electrostatic potential, HSE06's valence-band top lies 0.37 eV below r²SCAN's, and its conduction-band bottom 0.12 eV above r²SCAN's, whose gap is 1.87 eV with the supercell's settings. Unless it is said below, a deep level stays put while those edges move, so its depth changes by that edge's shift.", "The level (+3/−1) takes more than one electron at once (negative U), and there the charge +2 lies 0.49 eV higher, +1 lies 0.83 eV higher and 0 lies 0.44 eV higher by a hydrogen-like estimate.", "At a charge of −1, it has 4 S at 2.44 to 2.49 Å, where Zn had 4 S at 2.38 Å. At a charge of +3, it has 6 S at 2.37 to 2.88 Å and 1 Zn at 2.82 Å, where Zn had 4 S at 2.38 Å, and lies 2.0 Å off the site, and one S atom has moved 2.3 Å off its site, and two S have formed a bond of 2.08 Å.", "With the Fermi level less than 0.18 eV above the valence-band top, or less than 0.84 eV below the conduction-band bottom, its energy is below zero, so it would form until it had pushed the Fermi level back.", "At a charge of +3 it has moved so far that it is really an interstitial beside a vacancy. This Li has no valence electron left to give once the defect's charge is −1, so at +3 the further holes are on the host's atoms. Only the nearest neighbours are listed, so longer bonds may be left out."]}, "run_times": {"this_property": ["Our DFT code, r²SCAN single point (14 atoms, 3×3×3 k-mesh): 7 s on 4 vCPUs (Intel Xeon).", "Our DFT code, HSE06 single point with band energies (14 atoms, 3×3×3 k-mesh, bands at 1 k-point): 37 s on 16 vCPUs (Intel Xeon).", "Our DFT code, r²SCAN single point with band energies (14 atoms, 4×4×4 k-mesh, bands at 4 k-points): 8 s on 4 vCPUs (Intel Xeon).", "Our DFT code, r²SCAN DFPT Γ-point phonons, permittivity and Born charges with their ground state (14 atoms, 4×4×4 k-mesh, further k-points of its own for the field's response): 37 s on 16 vCPUs (AMD EPYC).", "pydefect, finite-size charge corrections, 23 runs: 2 to 3 s each on 4 vCPUs, summing to 60 s.", "Its runs, timed or not, include those on the perfect crystal, and any on an element, but not those behind its hull of competing phases."]}}